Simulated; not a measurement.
{"formula": "Mn3RhAl4", "space_group": "P2/m", "property": "Bader charges", "method": {"name": "r²SCAN, with Bader's analysis of the density", "program": "our DFT code", "known_error": "In our tests on over 100 crystals, our DFT code's and VASP's mean charges of an element differed by 0.01 e in the median, and by about 0.3 e at most, in perchlorates, where our DFT code's match a calculation with all the electrons."}, "notes": ["Sites are numbered by element in the order of the structure's list, and are given only where an element's atoms differ by 0.05 e or more.", "A Bader charge is not an oxidation state: in a salt it's usually smaller, and in an alloy it also counts how the atoms share the space.", "Our own script averages the atoms' charges, and gives any maximum of the density on a bond between two like atoms of a non-metal or metalloid to those atoms.", "Electrons between the atoms, as in an electride, count as an atom's unless the density has a maximum there.", "The remaining notes are on the crystal's structure and ground state.", "r²SCAN can give a metal moments that are too large, or that the real one lacks, and can choose the wrong order.", "r²SCAN's large moments on Mn made several metals' volumes over 5% too large in our tests."], "caution": "The crystal's structure or ground state is in some doubt; see the notes after the results.", "structure": {"cell": {"a": 4.385, "b": 2.874, "c": 8.743, "beta": 97.23}, "sites": [["Mn", "1a", 0, 0, 0], ["Mn", "2m", 0.4533, 0, 0.2453], ["Rh", "1c", 0, 0, 0.5], ["Al", "1e", 0.5, 0.5, 0], ["Al", "1h", 0.5, 0.5, 0.5], ["Al", "2n", 0.0414, 0.5, 0.743]], "relaxed_in": "r²SCAN", "starting_structure": "a calculated one from the Alexandria database"}, "values": {"mean_charges_e": {"Mn": -0.61, "Rh": -2.53, "Al": 1.09}, "charges_of_unlike_sites_e": {"Mn1": -0.52, "Mn2": -0.66, "Al1": 0.71, "Al2": 1.45, "Al3": 1.11}, "mean_basin_volumes_Å3": {"Mn": 16.0, "Rh": 23.8, "Al": 9.4}}, "ground_state": {"method": "r²SCAN", "program": "our DFT code", "energy_above_hull_meV_per_atom": 44, "magnetic_order": "antiferromagnetic"}, "notes_on_the_results": {"notes": ["The remaining notes are on the crystal's structure and ground state.", "The crystal's relaxation began in space group Pmmm with 8 atoms in the primitive cell, and didn't keep that symmetry.", "Against the structure on which the magnetic orders were first compared, the lowest one's relaxation strains the crystal by up to 6.7% and shifts atoms by up to 0.20 Å."]}, "run_times": {"this_property": ["Our DFT code, r²SCAN single point with Bader charges (16 atoms, 384 k-points, spin-polarised): 48 s on 16 vCPUs (AMD EPYC)."]}}